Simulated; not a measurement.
{"formula": "Ba3Cu2Sn4", "space_group": "C2/m", "property": "Mössbauer parameters", "of": {"nucleus": "119Sn"}, "method": {"name": "r²SCAN", "program": "dft", "known_error": "In our tests its isomer shifts missed 27 measured ones by 0.12 mm/s on average, and its splittings were typically a quarter off, and too large for tin(II)."}, "notes": ["The parameters are for atoms at rest. Velocities are for the γ ray of 23.87 keV. The splitting has the sign of eQVzz, for the excited level's tabulated quadrupole moment Q of −132 mb (Stone, IAEA, INDC(NDS)-0833, 2021). A site's number counts its element's sites in the structure's order.", "The isomer shift is against CaSnO₃ or SnO₂, from the density at the nucleus by a straight line that is fitted to the measured shifts of 27 sites. How well it ranks similar crystals hasn't been tested.", "Spin–orbit coupling is left out, which can move the gradients at and beside Sn. In our tests it moved some heavy elements' by next to nothing, and Bi's in Bi₂Se₃ by over half."], "values": {"sites": {"Sn1": {"isomer_shift_mm_per_s": 1.92, "quadrupole_splitting_mm_per_s": -0.96, "Vzz_1e21_V_per_m2": 11.4, "asymmetry": 0.28, "Vzz_axis": "at 64° to its shortest bond (to Cu)"}, "Sn2": {"isomer_shift_mm_per_s": 2.02, "quadrupole_splitting_mm_per_s": -0.95, "Vzz_1e21_V_per_m2": 10.7, "asymmetry": 0.66, "Vzz_axis": "along b"}}, "mean_isomer_shift_mm_per_s": 1.97}, "structure": {"cell": {"a": 13.074, "b": 4.635, "c": 9.545, "beta": 95.28}, "sites": [["Ba", "2a", 0, 0, 0], ["Ba", "4i", 0.3385, 0, 0.3388], ["Cu", "4i", 0.3928, 0, 0.7155], ["Sn", "4i", 0.0603, 0, 0.3794], ["Sn", "4i", 0.2829, 0, 0.9263]], "relaxed_in": "r²SCAN", "starting_structure": "a calculated one from the Alexandria database"}, "ground_state": {"method": "r²SCAN", "program": "dft", "energy_above_hull_meV_per_atom": 40, "magnetic_order": "none"}, "notes_on_the_results": {"notes": ["By Löwdin's projections, Sn1's valence shell holds 1.43 s and 3.14 p electrons, of which the p orbital along the axis of Vzz holds 0.89 electrons, and the two across it 1.12 each on average; Sn2's valence shell holds 1.41 s and 2.95 p electrons, of which the p orbital along the axis of Vzz holds 0.83 electrons, and the two across it 1.06 each on average. These counts move charge from anions to cations, so they compare only between sites with like neighbours, and to about 0.03 electron. In our tests such counts followed large changes of a gradient, but not always those of about 10%. In a few test crystals an s electron was worth about +3.6 mm/s of shift, and a p electron −0.4."]}, "run_times": {"this_property": ["r²SCAN single point with electric field gradients, 2 runs (9 atoms): 24 s (750 k-points) and 67 s (1,620 k-points) on 16 vCPUs.", "r²SCAN single point (9 atoms, 384 k-points): 19 s on 16 vCPUs (AMD EPYC).", "Together these used 29 vCPU-minutes."]}}